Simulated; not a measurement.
{"material": "amorphous SiO₂/largely crystalline HfO₂ with an oxide layer of Nb", "family": "dipole layers between amorphous silica and largely crystalline hafnia", "design": {"dopant": "Nb", "codopant": null, "share": 50}, "added_cations_1e14_per_cm2": {"Nb": 7.26}, "method": "Learned potentials made this structure. NEP89 quenched the two films, and PET-MAD relaxed them, and then, with every mass set to 25 u, melted the middle of the stack at 5000 K, held it at 3200 K for 4.5 ps, cooled it to 1400 K in 9 ps and then to 100 K, and relaxed it. r²SCAN at 500 eV (PAW, Γ point, dipole correction) then relaxed it for up to 12 steps, towards 0.12 eV/Å. Atoms tagged 0 stayed where the potentials put them, and those tagged 2 moved as one body. The undoped stacks' and crystalline oxides' values were calculated beforehand in the DFT code, with the same PAW files. A threshold shift is the vacuum step of a blank, which is the same stack with a layer of HfO₂, less this stack's.", "check_against_measurements": "This method missed its check: for six elements, differences between mean shifts were 0.32 V off, where 0.25 was allowed and predicting no change gives 0.44. That supports a large change's direction, and not its size. The other quantities are unchecked. No measured shift was compared for Nb.", "limits": "There is no silicon channel, gate metal or fixed charge, and the layer was put at the interface by hand. The potentials have no explicit long-range electrostatics. PET-MAD's energies favour large dipoles more than r²SCAN's do, so it probably exaggerates differences between layers. The slab's free faces can set its gap. The melt's height is fixed by an assumed volume for each oxide, which the added thickness mostly repeats.", "note": "This is one small glass. Its step scatters from glass to glass by 0.6 to 1.2 V, depending on the layer, so only the mean of many is a prediction. A state's shares are as the DFT code divides it among the atoms, and another division would give other shares.", "zero_of_the_shifts": "The blank only adds HfO₂ to HfO₂, which should shift nothing, yet its vacuum step lies 0.26 ± 0.05 V from that of the stack with no layer, for an unknown cause. So the zero of these shifts is unsure by about that much, and those from the blank were mostly more negative than the measured ones. This layer's mean shift is negative from the blank and positive from the stack with no layer, so the calculation doesn't show which way it moves a threshold.", "threshold_shift_of_all_cells_V": {"mean": -0.194, "standard_error": 0.054, "cells": 128, "mean_from_the_stack_with_no_layer": 0.071}, "r2SCAN": {"vacuum_step_hafnia_less_silica_eV": -0.85, "slab_gap_eV": 2.823, "highest_filled_state_shares": {"Si": 0.0, "O": 0.95, "Hf": 0.04, "Nb": 0.0}, "lowest_empty_state_shares": {"Si": 0.01, "O": 0.3, "Hf": 0.02, "Nb": 0.67}, "threshold_shift_V": -0.678, "largest_force_left_eV_per_angstrom": 0.094, "dopants": {"Nb": {"effective_coordination_number": 4.61, "oxygen_bond_angstrom": 1.921, "share_of_its_oxygens_on_Si": 0.14, "share_of_its_oxygens_on_Hf": 0.57}}, "Si_O_Si_bridges": 45, "oxygens_on_one_Si": 6, "O_O_bonds": 0}, "structure_from_the_learned_potentials": {"cell_angstrom": [10.5, 10.5, 30.0], "elements": "Si O O O O O O O O O Si O Si O O Si Si Si O O O O Si O O O O O Si O O Si O O O Si Si O O O O O O O O Si O Si O O Si Si Si O Si Si Si Si O O Si O O Si O O O Si O O Si O O O Hf Hf Hf O O Hf Hf O O O O Hf O O O Hf O O Hf O O O Hf O O Hf Hf Hf O Hf O O O O Hf O Hf O O O Hf Hf O O O O Hf O Hf O Hf O O O O Hf O O O O O O O Hf O O O O Hf Hf O Nb O O Nb O Nb Nb O O O O O O Nb O O O Nb O Nb Nb O O O O O O", "tags": "1011111110001011000010010010010011111100010010001011111110001100110001112112111111112222111212121212212112212222211121222121221212221121112112221111111111111111111111111111", "positions_angstrom": [[6.768, 4.347, 11.884], [1.604, 3.578, 8.747], [8.89, 1.594, 9.882], [9.809, 1.16, 12.204], [7.6, 5.692, 12.199], [8.043, 9.597, 9.806], [7.291, 0.526, 11.809], [5.91, 4.62, 10.493], [5.459, 9.475, 10.696], [5.848, 6.997, 9.109], [1.526, 3.075, 7.214], [8.261, 9.441, 5.482], [8.439, 1.639, 11.453], [1.726, 1.472, 7.148], [9.825, 7.018, 11.874], [0.57, 6.496, 10.999], [8.939, 3.014, 6.129], [4.393, 4.19, 7.156], [9.164, 0.213, 7.606], [5.529, 4.785, 6.097], [3.715, 0.924, 10.536], [5.599, 0.946, 6.311], [9.341, 0.075, 5.988], [10.432, 9.363, 13.303], [7.541, 5.536, 7.667], [2.897, 3.779, 6.55], [3.778, 1.746, 13.043], [0.413, 10.182, 5.726], [8.28, 0.438, 8.926], [2.983, 4.53, 11.012], [4.138, 5.215, 8.388], [7.196, 8.347, 6.115], [0.455, 4.899, 10.649], [7.46, 8.297, 11.915], [0.388, 9.781, 10.546], [0.334, 10.389, 12.072], [1.379, 8.927, 9.531], [5.84, 4.158, 13.214], [1.435, 9.415, 7.966], [3.192, 10.084, 6.078], [8.231, 4.339, 5.425], [10.294, 10.063, 16.748], [5.116, 2.912, 7.851], [6.744, 0.899, 8.641], [8.337, 6.727, 9.881], [7.1, 5.345, 6.107], [7.702, 2.66, 7.152], [7.386, 6.855, 8.611], [2.901, 9.009, 10.075], [7.171, 6.848, 5.427], [1.663, 3.834, 10.347], [4.986, 5.76, 9.707], [2.806, 1.393, 11.799], [7.806, 3.092, 11.77], [4.169, 10.0, 9.887], [8.266, 6.96, 11.49], [7.014, 9.604, 11.072], [1.708, 10.411, 6.71], [7.702, 8.119, 7.644], [9.097, 1.572, 5.337], [3.896, 1.757, 14.682], [0.166, 7.756, 15.834], [4.488, 10.1, 8.307], [6.295, 1.896, 7.449], [0.843, 7.389, 9.653], [1.856, 0.247, 12.426], [5.653, 8.899, 6.132], [4.717, 10.113, 6.698], [10.487, 3.394, 6.639], [1.704, 2.443, 11.18], [3.212, 5.912, 11.867], [4.233, 6.623, 10.855], [4.685, 6.019, 24.663], [8.211, 8.069, 14.674], [1.73, 0.119, 16.972], [6.124, 9.522, 23.136], [9.023, 9.609, 18.647], [3.78, 3.412, 14.902], [0.659, 6.318, 20.974], [8.505, 1.098, 20.766], [9.126, 7.546, 20.863], [7.746, 7.994, 19.407], [6.439, 2.254, 20.962], [6.147, 6.15, 20.951], [2.243, 6.021, 24.612], [0.873, 2.521, 23.131], [9.936, 9.521, 24.663], [5.009, 0.772, 22.845], [1.937, 9.679, 18.78], [1.128, 3.422, 17.274], [1.165, 9.461, 21.082], [10.258, 7.771, 22.848], [6.099, 0.204, 16.846], [5.01, 7.77, 22.85], [7.728, 1.41, 16.894], [10.259, 4.272, 22.847], [1.773, 7.941, 19.918], [2.243, 2.521, 24.604], [5.765, 4.017, 16.362], [8.789, 4.269, 24.24], [6.126, 2.521, 23.141], [6.988, 4.288, 20.453], [9.936, 6.02, 24.663], [5.79, 7.822, 19.814], [7.451, 0.392, 19.273], [5.009, 4.27, 22.849], [2.285, 0.768, 22.649], [6.607, 5.971, 15.28], [0.874, 6.022, 23.137], [2.243, 9.524, 24.61], [3.537, 4.268, 24.237], [7.494, 2.524, 24.619], [7.537, 4.266, 22.656], [1.912, 6.97, 17.931], [5.353, 0.639, 19.979], [10.366, 4.349, 20.5], [7.537, 0.776, 22.656], [10.044, 0.686, 19.433], [7.536, 7.77, 22.655], [4.684, 9.52, 24.66], [3.537, 0.769, 24.235], [1.662, 1.7, 18.233], [6.123, 6.02, 23.139], [8.782, 3.089, 20.375], [3.538, 7.769, 24.238], [7.494, 9.524, 24.61], [8.975, 9.537, 20.947], [2.287, 4.272, 22.65], [3.741, 7.559, 19.429], [8.788, 7.77, 24.239], [9.937, 2.519, 24.66], [10.258, 0.77, 22.845], [8.69, 5.571, 20.558], [3.524, 1.086, 20.253], [4.684, 2.518, 24.663], [8.63, 6.28, 16.978], [5.803, 9.448, 21.022], [1.601, 0.797, 20.207], [7.494, 6.022, 24.612], [0.452, 4.73, 18.661], [0.848, 2.591, 20.997], [2.286, 7.77, 22.654], [0.874, 9.521, 23.135], [8.79, 0.77, 24.239], [3.033, 9.013, 16.495], [0.194, 6.469, 17.116], [2.702, 1.056, 15.496], [1.825, 6.706, 11.999], [4.86, 4.913, 14.675], [5.272, 1.171, 15.294], [4.848, 3.571, 18.058], [6.863, 7.697, 16.112], [0.829, 5.129, 16.098], [8.085, 3.525, 14.974], [5.246, 9.698, 18.434], [3.093, 3.893, 17.586], [6.983, 4.336, 18.412], [5.732, 7.186, 17.737], [8.966, 2.048, 15.694], [0.353, 2.131, 15.879], [8.759, 0.441, 14.653], [5.63, 8.913, 15.657], [3.721, 7.55, 17.301], [9.232, 3.57, 17.175], [9.568, 9.25, 14.97], [7.738, 4.589, 16.659], [5.229, 1.735, 18.103], [10.267, 7.9, 19.057], [3.94, 6.254, 15.998], [4.937, 4.084, 19.781], [7.814, 9.239, 16.972], [3.81, 5.796, 13.352]]}, "structure_after_r2SCAN": {"cell_angstrom": [10.5, 10.5, 30.0], "elements": "Si O O O O O O O O O Si O Si O O Si Si Si O O O O Si O O O O O Si O O Si O O O Si Si O O O O O O O O Si O Si O O Si Si Si O Si Si Si Si O O Si O O Si O O O Si O O Si O O O Hf Hf Hf O O Hf Hf O O O O Hf O O O Hf O O Hf O O O Hf O O Hf Hf Hf O Hf O O O O Hf O Hf O O O Hf Hf O O O O Hf O Hf O Hf O O O O Hf O O O O O O O Hf O O O O Hf Hf O Nb O O Nb O Nb Nb O O O O O O Nb O O O Nb O Nb Nb O O O O O O", "tags": "1011111110001011000010010010010011111100010010001011111110001100110001112112111111112222111212121212212112212222211121222121221212221121112112221111111111111111111111111111", "positions_angstrom": [[6.739, 4.344, 11.829], [1.604, 3.578, 8.747], [8.898, 1.598, 9.861], [9.802, 1.212, 12.186], [7.551, 5.692, 12.172], [8.031, 9.597, 9.798], [7.288, 0.542, 11.775], [5.897, 4.611, 10.436], [5.422, 9.515, 10.704], [5.848, 6.997, 9.109], [1.526, 3.075, 7.214], [8.261, 9.441, 5.482], [8.428, 1.659, 11.423], [1.726, 1.472, 7.148], [9.782, 7.008, 11.882], [0.514, 6.516, 10.972], [8.939, 3.014, 6.129], [4.393, 4.19, 7.156], [9.164, 0.213, 7.606], [5.529, 4.785, 6.097], [3.621, 0.929, 10.435], [5.599, 0.946, 6.311], [9.341, 0.075, 5.988], [10.365, 9.353, 13.18], [7.541, 5.536, 7.667], [2.897, 3.779, 6.55], [3.801, 1.756, 12.898], [0.413, 10.182, 5.726], [8.28, 0.438, 8.926], [2.931, 4.557, 11.002], [4.138, 5.215, 8.388], [7.196, 8.347, 6.115], [0.407, 4.921, 10.615], [7.408, 8.296, 11.878], [0.376, 9.844, 10.493], [0.31, 10.425, 12.026], [1.356, 8.937, 9.522], [5.764, 4.139, 13.107], [1.435, 9.415, 7.966], [3.192, 10.084, 6.078], [8.231, 4.339, 5.425], [10.156, 10.049, 16.513], [5.116, 2.912, 7.851], [6.744, 0.899, 8.641], [8.336, 6.725, 9.876], [7.1, 5.345, 6.107], [7.702, 2.66, 7.152], [7.386, 6.855, 8.611], [2.88, 8.982, 10.071], [7.171, 6.848, 5.427], [1.618, 3.858, 10.337], [4.979, 5.764, 9.691], [2.761, 1.406, 11.724], [7.794, 3.111, 11.708], [4.131, 9.993, 9.871], [8.229, 6.961, 11.484], [6.985, 9.619, 11.052], [1.708, 10.411, 6.71], [7.702, 8.119, 7.644], [9.097, 1.572, 5.337], [3.927, 1.757, 14.526], [0.068, 7.734, 15.634], [4.488, 10.1, 8.307], [6.295, 1.896, 7.449], [0.773, 7.419, 9.633], [1.829, 0.274, 12.403], [5.653, 8.899, 6.132], [4.717, 10.113, 6.698], [10.487, 3.394, 6.639], [1.647, 2.466, 11.158], [3.164, 5.955, 11.822], [4.212, 6.631, 10.819], [4.614, 6.008, 24.38], [8.099, 7.934, 14.491], [1.613, 0.114, 16.679], [6.053, 9.511, 22.854], [8.972, 9.576, 18.376], [3.767, 3.397, 14.777], [0.612, 6.306, 20.689], [8.37, 1.058, 20.461], [9.09, 7.527, 20.59], [7.694, 7.979, 19.17], [6.345, 2.205, 20.654], [6.101, 6.107, 20.701], [2.172, 6.01, 24.329], [0.802, 2.51, 22.848], [9.865, 9.51, 24.38], [4.938, 0.761, 22.562], [1.855, 9.678, 18.483], [1.032, 3.358, 16.951], [1.095, 9.448, 20.792], [10.187, 7.76, 22.566], [6.082, 0.157, 16.64], [4.939, 7.759, 22.567], [7.702, 1.405, 16.683], [10.188, 4.261, 22.564], [1.727, 7.937, 19.635], [2.172, 2.51, 24.322], [5.756, 3.966, 16.179], [8.718, 4.258, 23.957], [6.056, 2.51, 22.858], [6.959, 4.253, 20.189], [9.865, 6.009, 24.38], [5.75, 7.759, 19.616], [7.323, 0.303, 18.95], [4.938, 4.259, 22.566], [2.214, 0.758, 22.366], [6.589, 5.877, 15.102], [0.804, 6.011, 22.854], [2.172, 9.514, 24.327], [3.466, 4.258, 23.954], [7.423, 2.513, 24.336], [7.466, 4.255, 22.373], [1.923, 7.009, 17.655], [5.233, 0.612, 19.712], [10.32, 4.334, 20.217], [7.466, 0.765, 22.373], [9.929, 0.684, 19.15], [7.465, 7.76, 22.372], [4.613, 9.509, 24.378], [3.466, 0.758, 23.952], [1.531, 1.68, 17.97], [6.052, 6.009, 22.856], [8.746, 3.047, 20.186], [3.467, 7.758, 23.956], [7.423, 9.513, 24.327], [8.915, 9.531, 20.663], [2.216, 4.261, 22.368], [3.709, 7.6, 19.182], [8.718, 7.759, 23.956], [9.866, 2.508, 24.377], [10.187, 0.759, 22.562], [8.64, 5.555, 20.282], [3.422, 1.11, 19.931], [4.614, 2.507, 24.38], [8.63, 6.165, 16.749], [5.722, 9.442, 20.746], [1.492, 0.796, 19.916], [7.423, 6.011, 24.329], [0.401, 4.719, 18.365], [0.803, 2.591, 20.712], [2.216, 7.759, 22.372], [0.803, 9.51, 22.852], [8.719, 0.759, 23.957], [2.85, 9.014, 16.146], [0.241, 6.417, 16.892], [2.739, 1.096, 15.363], [1.784, 6.753, 11.941], [4.813, 4.926, 14.571], [5.306, 1.114, 15.071], [4.757, 3.517, 17.794], [6.791, 7.568, 15.985], [0.877, 5.113, 15.824], [8.059, 3.429, 14.742], [5.069, 9.595, 18.112], [3.012, 3.806, 17.357], [7.08, 4.179, 18.181], [5.793, 7.073, 17.606], [8.926, 1.927, 15.42], [0.334, 1.978, 15.573], [8.56, 0.324, 14.451], [5.461, 8.745, 15.596], [3.767, 7.747, 17.062], [9.308, 3.466, 16.887], [9.416, 9.149, 14.802], [7.764, 4.482, 16.447], [5.183, 1.671, 17.852], [10.219, 7.873, 18.779], [3.994, 6.3, 15.906], [4.921, 4.13, 19.473], [7.758, 9.183, 16.689], [3.757, 5.861, 13.302]]}, "run_times": ["melt and quench of 2 cells with the learned potential PET-MAD, 64 runs (172 atoms): 2,460 to 5,323 s each on 4 vCPUs (AMD EPYC, Intel Xeon).", "r²SCAN relaxation, 128 runs (172 atoms): 103 to 619 s each on 16 vCPUs (AMD EPYC, Intel Xeon).", "HSE06 single point, 4 runs (172 atoms): 422 to 573 s each on 16 vCPUs (AMD EPYC)."]}